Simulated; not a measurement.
{"property": "XPS core-level shifts at a defect", "host": "wurtzite GaN", "formula": "GaN", "space_group": "P6_3mc", "defect": "Be on a site of Ga next to F on a site of N", "symbol": "Be_Ga–F_N(+1)", "charge": 1, "series": ["Core-level shifts of Be in wurtzite GaN", "Core-level shifts of F in wurtzite GaN", "Core-level shifts of the host's atoms around a guest on a site of Ga next to F on a site of N in wurtzite GaN"], "method": "Every value is calculated by DFT, and not measured, in the plane-wave PAW program VASP 6.6.1. The cell has 156 sites, on a lattice from r²SCAN in our DFT code, with one mean-value k-point, a cutoff of 410 eV, a finer grid for the density than usual and the PAW files Be_GW, F, Ga_d_GW and N. The start is the lowest state of this charge in an earlier search of many sites, shapes and spins, in r²SCAN and HSE06. Its relaxation is in the meta-GGA r²SCAN, as a closed shell. That state's bonds, charges and core levels are used to choose at most three atoms, within 5.5 Å of the defect. On that structure, r²SCAN, the screened hybrid HSE06 and the GGA PBEsol give each one's binding energy as the difference of two total energies (ΔSCF), without and with a whole core hole. Its electron leaves the cell, the valence electrons relax, and the atoms and the other core electrons are held. The hole has no spin, and there is no spin–orbit coupling. Such an energy holds a constant of the PAW file, so only its shift is given, from a reference in the same supercell. Our own code aligns each cell with the perfect one by its far atoms' core levels, and takes out the potential of a charged defect's images, as Kumagai and Oba's point charges (Phys. Rev. B 89, 195205) in the crystal's calculated static permittivity. Bader charges are from critic2, with the smooth valence density summed in the whole density's basins, so they can differ from all-electron ones. The warm-ups start from neutral atoms' density, which in a charged cell draws a harmless warning from VASP's mixer (BRMIX).", "definitions": "A positive shift is to a higher binding energy. It's that between two peaks of one sample, with one Fermi level, in the limit of few defects. A defect that moves the Fermi level also moves all the peaks together, which isn't counted. A charged defect's own potential is counted, with no screening by free carriers or by a nearby defect of the other sign. The initial-state part is from the Kohn–Sham core level in the ground state, and the screening part is the rest, which is negative where the electrons screen the hole better than at the reference. The final state is the one that an SCF with a closed shell reached, and there are no satellites, widths or intensities. Few atoms lie beside a dilute defect, so a shift doesn't show that its peak could be seen. A small v is a vacancy.", "lab_check": "This method missed its lab check, whose mark was a mean miss of 25%. On 36 shifts of a host's atom with one or two known bonds changed, r²SCAN's mean miss was 0.63 eV, or 56% of the measured shifts' mean size (59% in HSE06 and 52% in PBEsol). Of the 34 that were measured at 0.3 eV or more, it gave 33 the right sign and 1 almost no shift, but it gave the smaller shift of Si–H in silicon the wrong sign. All are lines of O, C, Si, Ge or As, so no metal's line was checked, and none was measured at a lone defect in a bulk crystal. They are of the same bond at a surface, at an interface or in a film, where its strain, screening and charge differ. Our shift was too large in 13 of the 14 where our defect was charged (mostly O–H), and too small in 15 of the 22 where it was neutral. On 6 shifts between two forms of a guest, mostly in heavily doped or implanted samples, r²SCAN's mean miss was 2.55 eV (89%), with every sign right. Most of that miss is from two shifts in SiO₂ between forms of opposite charge, which it made about 2.5 times too large.", "known_error": "In our tests in r²SCAN, a cell about twice as large moved 35 shifts at 16 charged defects by a mean 0.02 eV (1.5% of their mean size) and at most 0.08, and 12 shifts at 6 neutral ones by a mean 0.04 eV (6%) and at most 0.15, at a deep defect in silicon. A cutoff of 600 eV with harder PAW files for the light elements moved 20 shifts by a mean 0.01 eV (0.7%). Like atoms' core levels in the perfect cells differ by up to 0.04 eV, and mostly by under 0.01, so a shift of under 0.1 eV means little. Searching 61 defects again, with three times the random moves, found a lower state at 7 of their 183 stable charges (4%).", "notes": ["For Be 1s, r²SCAN's initial-state shifts are rough, and so are its screening parts. The whole shifts aren't affected."], "lines": [{"line": "Be 1s", "atom": "Be1", "which": "the defect's own Be", "neighbours_in_r²SCAN": "3 N at 1.70 to 1.71 Å", "Bader_charge_in_r²SCAN_e": 1.7, "against": "the line of Be_Ga(-1) in the same crystal", "shift_eV": {"r²SCAN": 1.07, "HSE06": 1.11, "PBEsol": 1.08}, "agreement_between_methods": "The three methods agree on the sign. They span 0.04 eV, or 4% of their mean size.", "alignment_and_images_included_in_r²SCAN_eV": 0.65, "reference_sites_in_r²SCAN": [{"neighbours": "4 N at 1.82 to 1.83 Å", "Bader_charge_e": 1.71}]}, {"line": "F 1s", "atom": "F2", "which": "the defect's own F", "neighbours_in_r²SCAN": "3 Ga at 2.10 to 2.15 Å and 1 Be at 2.60 Å", "Bader_charge_in_r²SCAN_e": -0.81, "against": "the line of F_N(+2) in the same crystal", "shift_eV": {"r²SCAN": -0.55, "HSE06": -0.59, "PBEsol": -0.53}, "agreement_between_methods": "The three methods agree on the sign. They span 0.06 eV, or 11% of their mean size.", "parts_in_r²SCAN_eV": {"initial_state": -0.71, "screening": 0.16}, "alignment_and_images_included_in_r²SCAN_eV": -0.4, "reference_sites_in_r²SCAN": [{"neighbours": "4 Ga at 2.19 to 2.28 Å", "Bader_charge_e": -0.83}]}, {"line": "N 1s", "atom": "N4", "which": "the N whose bonds the defect changes most, or one of several such, which is on or near a site of its own, 1.7 Å from the nearest part of the defect", "neighbours_in_r²SCAN": "1 Be at 1.70 Å and 3 Ga at 1.95 to 1.97 Å", "Bader_charge_in_r²SCAN_e": -1.79, "against": "the line of N in the perfect crystal", "shift_eV": {"r²SCAN": 0.11, "HSE06": 0.11, "PBEsol": 0.1}, "agreement_between_methods": "The three methods don't settle the sign, as at least one is within 0.1 eV of zero. They span 0.01 eV, or 9% of their mean size.", "parts_in_r²SCAN_eV": {"initial_state": 0.01, "screening": 0.1}, "alignment_and_images_included_in_r²SCAN_eV": 0.25, "reference_sites_in_r²SCAN": [{"neighbours": "4 Ga at 1.95 Å", "Bader_charge_e": -1.61}]}], "structure_in_r²SCAN": {"shape": "One Be lies 0.45 Å from a 4-fold site of Ga, with 3 N at 1.70 to 1.71 Å. One F lies on a 4-fold site of N, with 3 Ga at 2.10 to 2.15 Å and 1 Be at 2.60 Å. Those two atoms are 2.60 Å apart.", "largest_force_eV_per_Å": 0.04, "triplet_above_the_closed_shell_at_this_structure_and_k_point_eV": 3.08, "nearest_and_most_shifted_atoms": {"columns": "atom, x, y and z (Å from the defect's middle), Bader charge (e), and initial-state shift (eV; Be 1s, F 1s, Ga 2p and N 1s) from its own site in the perfect crystal, or for one of the defect's own atoms from its reference", "rows": ["Be1 0.001 -1.228 0.428 +1.70 +0.77", "F2 0.000 1.229 -0.428 -0.81 -0.71", "N3 1.468 -1.686 -0.300 -1.78 +0.01", "N4 -1.467 -1.685 -0.299 -1.79 +0.01", "N5 0.002 -0.846 2.092 -1.78 +0.02", "Ga6 -1.766 2.063 0.336 +1.64 +1.10", "Ga7 1.766 2.066 0.335 +1.64 +1.11", "Ga8 -0.002 1.044 -2.569 +1.64 +1.09", "Ga9 -1.581 -3.559 0.280 +1.60 +0.22", "Ga10 1.587 -3.559 0.278 +1.60 +0.22", "Ga11 -1.572 -1.723 2.845 +1.61 +0.19", "Ga12 1.574 -1.727 2.845 +1.61 +0.19", "N13 -1.588 3.811 -0.373 -1.61 +0.57", "N14 1.591 3.815 -0.373 -1.61 +0.57", "N15 1.604 1.967 -2.954 -1.61 +0.58", "N16 -1.607 1.967 -2.956 -1.61 +0.57", "N17 -1.586 1.946 2.221 -1.60 +0.59", "N18 1.587 1.949 2.220 -1.60 +0.59"]}, "references": {"Be_Ga(-1)": "One Be lies on a 4-fold site of Ga, with 4 N at 1.82 to 1.83 Å.", "F_N(+2)": "One F lies on a 4-fold site of N, with 4 Ga at 2.19 to 2.28 Å."}, "primitive_cell_Å": ["3.1839 0.0000 0.0000", "-1.5920 2.7574 0.0000", "0.0000 0.0000 5.1846"], "supercell_matrix": [[3, -1, 1], [-2, -3, 2], [1, -2, -2]], "nearest_image_Å": 12.6}, "run_times": ["r²SCAN relaxation in VASP, with core levels and a triplet's single point, 3 runs (156 atoms): 1,068 to 1,259 s each on 16 vCPUs (AMD EPYC).", "r²SCAN relaxation of the perfect cell in VASP, with core levels (156 atoms): 701 s on 16 vCPUs (AMD EPYC).", "r²SCAN single point in VASP, and its Bader charges in critic2, 4 runs (156 atoms): 556 to 791 s each on 16 vCPUs (AMD EPYC).", "r²SCAN single points without a core hole and with each, in VASP, from a semilocal warm-up, 4 runs (156 atoms): 855 to 2,425 s each on 16 vCPUs (AMD EPYC, Intel Xeon).", "HSE06 single point without a core hole, in VASP, from a semilocal warm-up, 4 runs (156 atoms): 2,185 to 3,532 s each on 16 vCPUs (AMD EPYC, Intel Xeon).", "HSE06 single point with a core hole, in VASP, from a semilocal warm-up, 6 runs (156 atoms): 1,786 to 4,526 s each on 16 vCPUs (AMD EPYC, Intel Xeon).", "PBEsol single points without a core hole and with each, in VASP, from a semilocal warm-up, 4 runs (156 atoms): 486 to 1,705 s each on 16 vCPUs (AMD EPYC, Intel Xeon).", "PBEsol single point without a core hole, in VASP, from a semilocal warm-up (156 atoms): 181 s on 16 vCPUs (Intel Xeon)."]}